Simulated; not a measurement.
{"formula": "Ca2Sn2S5", "space_group": "Cmc2_1", "property": "band gap", "method": {"name": "HSE06, without phonons or spin–orbit coupling, but for the values that name the coupling", "program": "dft", "known_error": "In our tests on 150 semiconductors to which it gave 1 to 4 eV, HSE06 missed the measured gap by 0.3 eV on average, and was up to about 1 eV too narrow in ionic ones."}, "notes": ["HSE06's band edges were sought on its k-mesh, at points where the ground state's bands lie at or near their edges, and where its own levels pointed to a narrower gap. So a place that symmetry doesn't fix is usually taken from those bands, and is only rough.", "The change that spin–orbit coupling makes to the gap is from HSE06 made self-consistent with it.", "Coordinates of k are in the reciprocal axes of the conventional cell."], "values": {"band_gap_eV": 1.83, "gap_type": "indirect", "valence_top_at": "near k = (0.1, 1, 0.36)", "conduction_bottom_at": "Γ", "least_direct_gap_eV": 1.92, "least_direct_gap_at": "zone-boundary point k = (0, 1, 0)", "band_gap_with_spin_orbit_eV": 1.83, "least_direct_gap_with_spin_orbit_eV": 1.92}, "structure": {"cell": {"a": 3.849, "b": 19.276, "c": 12.199}, "sites": [["Ca", "4a", 0, 0.1315, 0], ["Ca", "4a", 0, 0.1472, 0.3305], ["Sn", "4a", 0, 0.2021, 0.6144], ["Sn", "4a", 0, 0.4741, 0.2545], ["S", "4a", 0, 0.0064, 0.6316], ["S", "4a", 0, 0.2749, 0.9646], ["S", "4a", 0, 0.3326, 0.6599], ["S", "4a", 0, 0.3604, 0.3294], ["S", "4a", 0, 0.4493, 0.9035]], "relaxed_in": "r²SCAN+rVV10", "starting_structure": "a calculated one from the Open Quantum Materials Database"}, "ground_state": {"method": "r²SCAN+rVV10", "program": "dft", "energy_above_hull_meV_per_atom": 108, "band_gap_eV": 1.35, "band_gap_with_spin_orbit_eV": 1.35, "magnetic_order": "none"}, "run_times": {"this_property": ["HSE06 single point with band energies (18 atoms, 60 k-points, bands at 3 k-points): 43 s on 32 vCPUs (AMD EPYC).", "HSE06 single point with band energies (18 atoms, 10 k-points, bands at 2 k-points): 27 s on 16 vCPUs (Intel Xeon).", "HSE06+SOC single point with band energies (18 atoms, 10 k-points, bands at 2 k-points): 69 s on 32 vCPUs (AMD EPYC).", "Together these used 67 vCPU-minutes."]}}